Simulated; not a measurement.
{"formula": "NaHgBr3", "space_group": "P-1", "property": "refractive index and optical absorption", "method": {"name": "r²SCAN+rVV10 by independent particles, moved to HSE06's gap, without excitons, local fields, phonons or spin–orbit coupling", "program": "dft", "known_error": "In our tests on 54 crystals with direct gaps over 1.2 eV, it missed the refractive index measured below the gap by 3% on average, while Abbe numbers were about a quarter too high, and absorption near the edge was often only half the measured."}, "notes": ["If p, d or f levels of Hg form a band edge, spin–orbit coupling mixes them, which can brighten a weak or forbidden transition, though not one that parity forbids, and can shrink the spread between polarisations.", "The onsets share the error of HSE06's gap. In our tests on 150 semiconductors to which it gave 1 to 4 eV, HSE06 missed the measured gap by 0.3 eV on average, and was up to about 1 eV too narrow in ionic ones.", "Coordinates of k are in the reciprocal axes of the conventional cell.", "The remaining notes are on the crystal's structure and ground state.", "The gap of a halide in r²SCAN+rVV10 is typically 25 to 35% too narrow, by our tests."], "caution": "The crystal's structure or ground state is in some doubt; see the notes after the results.", "structure": {"cell": {"a": 6.816, "b": 7.246, "c": 8.026, "alpha": 120.15, "beta": 96.75, "gamma": 110.46}, "sites": [["Na", "2i", 0.1592, 0.3033, 0.3526], ["Hg", "2i", 0.3805, 0.7339, 0.1898], ["Br", "2i", 0.0887, 0.8186, 0.0575], ["Br", "2i", 0.2396, 0.8112, 0.5539], ["Br", "2i", 0.4554, 0.5179, 0.769]], "relaxed_in": "r²SCAN+rVV10", "starting_structure": "a calculated one from the Alexandria database"}, "values": {"refractive_index_at_long_wavelengths": 1.96, "electronic_permittivity": 3.83, "refractive_index_at_589_nm": 2.04, "refractive_index_at_589_nm_by_polarisation": {"at 30° from c": 1.92, "at 59° from b": 1.99, "at 33° from b": 2.19}, "birefringence_at_long_wavelengths": 0.226, "birefringence_at_589_nm": 0.27, "abbe_number": 15, "onset_of_direct_absorption_at_1_per_μm_eV": 3.34, "onset_above_band_gap_eV": 0.19, "onset_of_direct_absorption_at_10_per_μm_eV": 3.86, "direct_absorption_at_589_nm_per_μm": 0, "efficiency_of_an_ideal_solar_cell_0.5_μm_thick_by_direct_absorption_percent": 1.9}, "ground_state": {"method": "r²SCAN+rVV10", "program": "dft", "energy_above_hull_meV_per_atom": 36, "magnetic_order": "none"}, "notes_on_the_results": {"notes": ["Every transition is moved up by 0.69 eV, which makes the least direct gap 3.29 eV, as in HSE06. The band gap in HSE06 is 3.15 eV, and without phonons nothing is absorbed between the two.", "The transition across r²SCAN+rVV10's least direct gap, at a point near k = (0, 0.06, 0), is weak: its Kane energy 2|p|²/m is 0.50 eV, as a mean over polarisations. The first transition at that point whose mean Kane energy is 1 eV or more lies 0.10 eV higher.", "Some polarisation reaches 1 per μm at 3.31 eV, and at 3.58 eV all of them do, a spread of 0.27 eV. The first polarisation lies at 50° from c and the last at 37° from a, 83° apart.", "Up to 10 eV, the mean ε₂, smoothed by 0.1 eV, has 5 peaks, of which the lowest in energy and the most prominent are 3.3 at 4.7 eV, 3.2 at 5.8 eV, 4.4 at 7.5 eV and 3.7 at 9.4 eV.", "Sunlight (AM1.5G) offers 1.2 mA/cm² above the band gap of 3.15 eV, of which a film 500 nm thick on a mirror, with no reflection at its front, absorbs 0.7 by direct transitions. With only the radiative loss of a perfect absorber with that gap, a film's efficiency would be 1.9%.", "The remaining notes are on the crystal's structure and ground state.", "The crystal's relaxation moved far from the starting structure.", "The crystal's strongest bonds, judged by their lengths, formed layers before its relaxation, and now form a three-dimensional network."]}, "run_times": {"this_property": ["HSE06 single point with band energies (10 atoms, 36 k-points, bands at 8 k-points): 20 s on 16 vCPUs (Intel Xeon).", "r²SCAN+rVV10 single point with independent-particle optics (10 atoms, 4×4×4 k-mesh, 103 bands, k·p interpolation between the k-points): 88 s on 4 vCPUs (Intel Xeon).", "r²SCAN+rVV10 single point with independent-particle optics (10 atoms, 4×4×4 k-mesh, 1 k-point for the optics, 23 empty bands): 48 s on 4 vCPUs (Intel Xeon).", "Together these used 14 vCPU-minutes."]}}